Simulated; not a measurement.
{"formula": "Rb2ThF6", "space_group": "P-62m", "property": "point defect", "of": {"defect": "O on F's site", "site": ["F", "3f", 0.2201, 0, 0]}, "method": {"name": "HSE06 supercell at one k-point, with the atoms held where r²SCAN left them after a search in PBEsol, and corrected for its size", "program": "VASP 6.6.1, with our DFT code for the band gap and the permittivities, and pydefect 0.10.1 for the correction"}, "notes": ["The remaining notes are on the crystal's structure and ground state.", "The gap of a halide in r²SCAN is typically 25 to 35% too narrow, by our tests."], "caution": "Some of these results are doubtful; see the notes after them.", "values": {"stable_charges": null, "transition_levels": null}, "structure": {"cell": {"a": 6.854, "c": 3.837}, "sites": [["Rb", "2c", "1/3", "2/3", 0], ["Th", "1b", 0, 0, 0.5], ["F", "3f", 0.2201, 0, 0], ["F", "3g", 0.6657, 0, 0.5]], "relaxed_in": "r²SCAN", "starting_structure": "a measured one from the Crystallography Open Database"}, "ground_state": {"method": "r²SCAN", "program": "our DFT code", "energy_above_hull_meV_per_atom": 0, "magnetic_order": "none"}, "notes_on_the_results": {"notes": ["Charges from +3 to −1 were calculated, in a supercell of 54 atoms whose images lie 10.3 Å apart. There, at one mean-value k-point, away from Γ, VASP relaxed 18 defect structures with PBEsol, and then, with r²SCAN, the best at each charge that the defect held. A relaxation stops, often at its first step in the second functional, once it is predicted to gain under 4 meV more in the first or 8 meV in the second, and that gain is counted. One that runs out of steps may have up to 50 meV left. The size correction (after Kumagai and Oba) uses a static permittivity of 5.9 to 11.5 by axis. Of two sites it is on the one that is lowest at a charge of −1, by 0.53 eV in PBEsol. Its other charges were started only there, and on another site its levels may differ.", "VASP then ran HSE06 on five of the defect's structures and on the perfect cell, with the atoms held. Those are the states that were stable in r²SCAN or might become so, and the hybrid hasn't tested any other charge. The valence-band top is the perfect cell's highest level, moved by r²SCAN's step from its k-point to the true top, and the gap of 8.7 eV is HSE06's by our DFT code. These values leave out spin–orbit coupling, which narrows the ground state's gap by 0.04 eV.", "Its levels in HSE06 aren't settled, since not every run finished soundly.", "Counting from the valence-band top, the study from r²SCAN's energies, in the same gap, has (+2/+1) at 0.80 eV; (+1/0) at 1.91 eV; (0/−1) at 3.90 eV.", "These further numbers aren't settled. By HSE06's own states, at +2, +1, 0 and −1, (+2/+1) lies 0.77 eV above the valence-band top, (+1/0) lies 2.03 eV above the valence-band top and (0/−1) lies 3.99 eV above the valence-band top."], "on_the_method": {"known_error": "Only two deep acceptors' levels were checked, which were 0.06 and 0.13 eV deeper than measured."}}, "run_times": {"this_property": ["Our DFT code, r²SCAN single point (9 atoms, 96 k-points): 7 s on 4 vCPUs (AMD EPYC).", "Our DFT code, HSE06 single point with band energies (9 atoms, 45 k-points, bands at 3 k-points): 20 s on 16 vCPUs (AMD EPYC).", "Our DFT code, r²SCAN single point with band energies (9 atoms, 200 k-points, bands at 4 k-points): 10 s on 4 vCPUs (AMD EPYC).", "Our DFT code, r²SCAN DFPT Γ-point phonons, permittivity and Born charges with their ground state (9 atoms, 96 k-points, further k-points of its own for the field's response): 19 s on 16 vCPUs (AMD EPYC).", "pydefect, finite-size charge corrections, 22 runs: 2 to 3 s each on 4 vCPUs, summing to 52 s.", "Its runs, timed or not, include those on the perfect crystal, and the semilocal search for the defect's structures."]}}